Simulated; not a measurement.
{"formula": "Sc4Mg", "space_group": "I4/mmm", "property": "plasma frequency and Fermi velocity", "method": {"name": "r²SCAN", "program": "The DFT code and BoltzTraP2 26.3.1", "known_error": "In our tests on 28 metals, its plasma frequencies missed the measured ones by 13% in the median and were mostly too high, most of all in the magnets Fe and FeSn, at 1.7 and 2.6 times the measured."}, "notes": ["BoltzTraP2 interpolated the bands from 456 irreducible k-points. The sums over the Fermi surface are at 300 K, without spin–orbit coupling. The plasma frequency is Drude's, unscreened. All electrons are taken to have one mean free path λ, which isn't calculated. Correlations that make electrons heavier are left out.", "These are the figures of the magnetic order that is given, and can change much with that order.", "The remaining notes are on the crystal's structure and ground state.", "r²SCAN can give a metal moments that are too large, or that the real one lacks, and can choose the wrong order."], "caution": "The crystal's structure or ground state is in some doubt; see the notes after the results.", "values": {"plasma_frequency_eV": 2.73, "rms_fermi_velocity_1e5_m_per_s": 3.32, "resistivity_times_mean_free_path_1e-16_ohm_m2": 23.3, "lowest_plasma_frequency_eV": 2.09, "highest_plasma_frequency_eV": 2.99, "resistivity_times_mean_free_path_along_best_axis_1e-16_ohm_m2": 19.6, "resistivity_times_mean_free_path_along_worst_axis_1e-16_ohm_m2": 37.6, "spin_polarisation_of_current_percent": -21}, "structure": {"cell": {"a": 3.317, "c": 22.428}, "sites": [["Sc", "4e", 0, 0, 0.197], ["Sc", "4e", 0, 0, 0.4027], ["Mg", "2a", 0, 0, 0]], "relaxed_in": "r²SCAN", "starting_structure": "a calculated one from the Alexandria database"}, "ground_state": {"method": "r²SCAN", "program": "dft", "energy_above_hull_meV_per_atom": 27, "magnetic_order": "ferromagnetic", "kind_of_order_is_decided_in_this_method": false}, "notes_on_the_results": {"notes": ["The plasma frequency is 2.99 eV in the ab plane and 2.09 along c, with a root mean square of 2.73.", "The resistivity times λ is 19.6 × 10⁻¹⁶ Ω m² in the ab plane and 37.6 along c, with a harmonic mean of 23.3.", "The mean plasma frequency is 1.71 eV for the majority spin and 2.12 eV for the minority spin, which add in squares. In these sums the two spins have 0.31 and 0.32 states per eV and atom, with root-mean-square velocities of 2.97 and 3.63 × 10⁵ m/s. With one relaxation time, the current's spin polarisation is 21%, in favour of the minority spin.", "The remaining notes are on the crystal's structure and ground state.", "The magnetic order is undecided, since the lowest states are too close to rank with confidence."]}, "run_times": {"this_property": ["r²SCAN single point with band energies, 5 runs (5 atoms, 1,024 k-points, spin-polarised): from 12 s (bands at 72 k-points) to 19 s (bands at 320 k-points) on 16 vCPUs (AMD EPYC), summing to 82 s.", "BoltzTraP2, band interpolation and Boltzmann transport, 3 runs (5 atoms, 12 bands): from 5 s (72 irreducible k-points) to 7 s (456 irreducible k-points) on 4 vCPUs (Intel Xeon), summing to 19 s.", "Together these used 23 vCPU-minutes."]}}